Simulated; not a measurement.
{"formula": "RbClO3", "space_group": "R3m", "property": "the optical frequencies, with the atoms that move in each", "method": {"name": "lattice dynamics at Γ, starting from the crystal as relaxed in HSE06", "program": "our DFT code", "run_in": "HSE06", "as_run": ["Our DFT code calculated the vibrations at Γ by perturbation theory in HSE06, for the relaxed crystal."], "in_general": "The harmonic frequencies at the zone centre of the primitive cell are calculated in the ground state's own method and magnetic order, for a metal or an insulator. They leave out the longitudinal shift, anharmonicity and the rest of the zone, so they can't show that a crystal is stable. Against 15 or more crystals' measurements, r²SCAN's and HSE06's highest frequency was typically 2 or 3% off, more if soft. Our DFT code gives the force constants, or VASP the forces on displaced atoms, from which our own scripts take them. The scripts impose the crystal's symmetry and the acoustic sum rule, and find the modes."}, "notes": ["Our DFT code calculated the vibrations at Γ by perturbation theory in HSE06, for the relaxed crystal."], "values": {"lowest_optical_vibration_at_Γ_in_cm⁻¹": 73, "highest_vibration_at_Γ_without_the_longitudinal_shift_in_cm⁻¹": 1002}, "structure": {"cell": {"a": 6.033, "c": 9.057}, "sites": [["Rb", "3a", 0, 0, 0], ["Cl", "3a", 0, 0, 0.4868], ["O", "9b", 0.1314, 0.8686, 0.4253]], "relaxed_in": "HSE06", "starting_structure": "a measured one from the Crystallography Open Database"}, "notes_on_the_results": {"notes": ["Optical vibrations at Γ in cm⁻¹, each with the element that has the largest share of its kinetic energy: 73 (49% Rb), 90 (×2, 49% Rb), 93 (100% O), 124 (×2, 95% O), 493 (×2, 87% O), 629 (68% O), 984 (74% O), 1002 (×2, 61% O). In a polar crystal these are the transverse frequencies.", "Each element's frequency in cm⁻¹, if one of its atoms moved in every primitive cell, all in step, with the other atoms held, as a root mean square over sites and directions: Rb 60, Cl 638 and O 546. The root mean square of all the frequencies at Γ, with the three acoustic ones as zero, is 511 cm⁻¹."]}, "run_times": {"this_calculation": ["Our DFT code, HSE06 DFPT Γ-point phonons with their ground state (5 atoms, 108 k-points): 2.5 min on 16 vCPUs (Intel Xeon)."]}}